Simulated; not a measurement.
{"material": "rutile TiO₂ with 2 Ga for Ti and 2 Sb for Ti in 8 formula units, in the lowest arrangement found, stress-free", "wanted": "its energy against competing phases", "series": ["rutile TiO₂ with 2 Ga for Ti in 8 formula units, made neutral, in the lowest arrangement found, stress-free: what makes it neutral changes", "rutile TiO₂ with 2 M for Ti and 2 Sb for Ti in 8 formula units, in the lowest arrangement found, stress-free: M changes", "rutile TiO₂ with 2 Ga for Ti and 2 M for Ti in 8 formula units, in the lowest arrangement found, stress-free: M changes", "rutile TiO₂ with n times 1 Ga for Ti and 1 Sb for Ti, in the lowest arrangement found, stress-free: the share changes"], "method": "Plane-wave PAW DFT in VASP 6.6.1 (a patched build, r10 and r13), at 0 K and without spin, in a neutral periodic cell, Ti₄Ga₂Sb₂O₁₆. It has a cutoff of 600 eV, mostly the GW potentials, a correction for Pulay stress, and 16 k-points, moved a quarter of a step off Γ. The learned potential PET-MAD relaxed all 30 distinct arrangements of the added and missing atoms. It then searched for distortions from 204 shaken starts, and PBEsol relaxed its lowest minimum. The arrangements had two searches, of which the second and longer favoured symmetric ones, and replaced the first only if PBEsol put it 3 meV per formula unit lower. As the cell repeats, its added Ga and Sb atoms form an endless network of sites under 4.7 Å apart. Each functional relaxed the atoms and the lattice itself, and went on downhill wherever a vibration at Γ was unstable, alone or with a strain, whose stiffness was taken from the learned potential. So only distortions with this cell's period were tried. Each other phase has its own search and relaxations, in a cell and on a k-mesh of its own. The α-PbO₂-type cell had no test of its vibrations in DFT. HSE06's energies are for the r²SCAN+rVV10 structures, as PBEsol's on a fine k-mesh plus the hybrid's change from it on a coarse one.", "definitions": "A formula unit is that of the undoped host, TiO₂, with its share of any added or missing atoms. Energies have no zero-point or thermal part, and no surfaces. A cell's framework is the bonds of the cations on Ti's sites, up to 1.3 times each one's mean length. The cell counts as its phase while it keeps most of the ideal framework's bonds, gains few others, and keeps roughly its shape, so it may be tilted, distorted, or rebuilt around a dopant. Coordinations are Hoppe's effective ones.", "known_errors": ["Against measurements, where the first method is judged by marks that were set beforehand.", "The enthalpy from undoped rutile to anatase, brookite and α-PbO₂-type TiO₂, in r²SCAN+rVV10, PBEsol, the LDA and HSE06: 3 changes are off by 169%, 287%, 240% and 305% of their mean size (mark 50%); the sign is right in 0, 0, 0 and 0 of 3 (mark 100%). That misses.", "Every method here puts undoped anatase, brookite and α-PbO₂-type TiO₂ below rutile, though all three are measured to lie above it.", "In four cases, finer k-meshes moved these energies by up to 1.5 meV per formula unit (6% of that difference), and HSE06's by up to 4 meV (1% of that one).", "A doped cell is one arrangement, and not an average over them. So the arrangement, and the cell's shape, can decide the sign of a change, and of a trend with the share.", "The learned potential slightly favours polar forms. Of the first 135 cells that were searched again from another seed, two ended lower, by 1 and 4 meV per formula unit. "], "the anatase phase's energy over the rutile one's, in meV per formula unit": {"r²SCAN+rVV10": 178.8, "PBEsol": 108.6, "LDA": 151.0, "HSE06": 86.4, "methods_agree_on_the_sign": "yes"}, "the α-PbO₂-type phase's energy over the rutile one's, in meV per formula unit": {"r²SCAN+rVV10": 32.2, "PBEsol": 33.5, "LDA": 25.7, "HSE06": 52.2, "methods_agree_on_the_sign": "yes"}, "changes": {"from": "rutile TiO₂, stress-free", "the anatase phase's energy over the rutile one's, in meV per formula unit": {"r²SCAN+rVV10": 183.1, "PBEsol": 171.4, "LDA": 185.6, "HSE06": 177.7, "methods_agree_on_the_sign": "yes"}, "the α-PbO₂-type phase's energy over the rutile one's, in meV per formula unit": {"r²SCAN+rVV10": 58.8, "PBEsol": 55.9, "LDA": 54.2, "HSE06": 58.4, "methods_agree_on_the_sign": "yes"}}, "each_phase_in_r²SCAN+rVV10": {"rutile": {"space_group": "Cmmm", "a_b_c_A": [4.603, 4.603, 2.99], "volume_per_formula_unit_A3": 31.67, "mean_bond_A_and_coordination": {"Ti": [1.953, 5.9], "Ga": [1.98, 6.0], "Sb": [1.981, 6.0]}, "framework's_bonds": {"ideal": 48, "lost": 0, "new": 0}, "largest_shift_from_an_ideal_site_A": 0.06, "HSE06_gap_eV": 3.29}, "anatase": {"space_group": "P2", "a_b_c_A": [3.818, 3.818, 9.658], "volume_per_formula_unit_A3": 35.19, "mean_bond_A_and_coordination": {"Sb": [1.973, 6.0], "Ti": [1.947, 5.9], "Ga": [1.986, 6.0]}, "framework's_bonds": {"ideal": 48, "lost": 0, "new": 0}, "largest_shift_from_an_ideal_site_A": 0.1, "HSE06_gap_eV": 4.46}, "α-PbO₂-type": {"space_group": "C2/c", "a_b_c_A": [4.531, 5.532, 4.961], "volume_per_formula_unit_A3": 31.08, "mean_bond_A_and_coordination": {"Ga": [1.983, 5.8], "Ti": [1.949, 5.8], "Sb": [1.984, 6.0]}, "framework's_bonds": {"ideal": 48, "lost": 0, "new": 0}, "largest_shift_from_an_ideal_site_A": 0.1, "HSE06_gap_eV": 4.17}}, "run_times": ["a search with the learned potential PET-MAD, 3 runs (24 atoms): 84 to 117 s each on 16 vCPUs (AMD EPYC).", "a search with the learned potential PET-MAD, 3 runs (24 atoms): 131 to 143 s each on 32 vCPUs (AMD EPYC, Intel Xeon).", "PBEsol relaxation in VASP, 14 runs (24 atoms): 73 to 270 s each on 16 vCPUs (AMD EPYC, Intel Xeon).", "PBEsol forces on displaced atoms in VASP, 4 runs (24 atoms): 533 to 917 s each on 16 vCPUs (AMD EPYC, Intel Xeon).", "r²SCAN+rVV10 relaxation in VASP, 4 runs (24 atoms): 442 to 1,766 s each on 16 vCPUs (AMD EPYC, Intel Xeon).", "PBEsol permittivity and Born charges by perturbation theory in VASP, 3 runs (24 atoms): 1,129 to 1,521 s each on 16 vCPUs (AMD EPYC, Intel Xeon).", "r²SCAN+rVV10 forces on displaced atoms in VASP, 7 runs (24 atoms): 860 to 1,745 s each on 16 vCPUs (AMD EPYC, Intel Xeon).", "r²SCAN+rVV10 forces on a crystal that slides across the grid in VASP, 3 runs (24 atoms): 184 to 709 s each on 16 vCPUs (AMD EPYC, Intel Xeon).", "r²SCAN+rVV10 relaxation under constant forces in VASP (24 atoms): 1,184 s on 16 vCPUs (AMD EPYC).", "r²SCAN+rVV10 levels on a fine mesh in VASP (24 atoms): 473 s on 16 vCPUs (AMD EPYC).", "PBEsol relaxation under constant forces in VASP (24 atoms): 341 s on 16 vCPUs (AMD EPYC).", "PBEsol levels on a fine mesh in VASP, 4 runs (24 atoms): 167 to 267 s each on 16 vCPUs (AMD EPYC, Intel Xeon).", "LDA relaxation in VASP, 3 runs (24 atoms): 73 to 464 s each on 16 vCPUs (AMD EPYC).", "LDA forces on displaced atoms in VASP, 4 runs (24 atoms): 127 to 855 s each on 16 vCPUs (AMD EPYC, Intel Xeon).", "LDA permittivity and Born charges by perturbation theory in VASP (24 atoms): 1,465 s on 16 vCPUs (AMD EPYC).", "LDA relaxation under constant forces in VASP (24 atoms): 263 s on 16 vCPUs (AMD EPYC).", "LDA levels on a fine mesh in VASP (24 atoms): 169 s on 16 vCPUs (Intel Xeon).", "HSE06 single point in VASP, 3 runs (24 atoms): 791 to 889 s each on 32 vCPUs (AMD EPYC).", "dielectric-dependent hybrid single point in VASP (24 atoms): 675 s on 32 vCPUs (AMD EPYC)."]}